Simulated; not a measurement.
{"formula": "ScMg2Ru", "space_group": "Immm", "property": "electric field gradients and quadrupole couplings", "method": {"name": "r²SCAN", "program": "dft", "known_error": "In our tests on 74 crystals, 83 quadrupole couplings of various elements lay typically 10% from the measured ones, and within 25% four times in five, though small ones can be far off."}, "notes": ["The gradients are for atoms at rest. Vzz is the tensor's principal value of largest size. A coupling is the size of eQVzz/h, for the isotope's tabulated quadrupole moment Q (Stone, IAEA, INDC(NDS)-0833, 2021)."], "caution": "Some of these results are doubtful; see the notes after them.", "values": {"sites": {"Sc": {"Vzz_1e21_V_per_m2": 4.65, "asymmetry": 0.79, "Vzz_axis": "along c", "isotope": "45Sc", "quadrupole_coupling_size_MHz": 24.7, "highest_NQR_line_MHz": 4.95}, "Mg": {"Vzz_1e21_V_per_m2": 1.23, "asymmetry": 0.72, "isotope": "25Mg", "quadrupole_coupling_size_MHz": 5.92, "highest_NQR_line_MHz": 1.64}, "Ru": {"Vzz_1e21_V_per_m2": 10.5, "asymmetry": 0.14, "isotope": "101Ru", "quadrupole_coupling_size_MHz": 117, "highest_NQR_line_MHz": 34.9}}}, "structure": {"cell": {"a": 3.352, "b": 4.474, "c": 9.795}, "sites": [["Sc", "2a", 0, 0, 0], ["Mg", "4j", 0.5, 0, 0.2796], ["Ru", "2c", 0.5, 0.5, 0]], "relaxed_in": "r²SCAN", "starting_structure": "a calculated one from the Alexandria database"}, "ground_state": {"method": "r²SCAN", "program": "dft", "energy_above_hull_meV_per_atom": 79, "magnetic_order": "none"}, "notes_on_the_results": {"notes": ["At Mg and Ru, a coarser mesh of k-points may change the gradient by up to a quarter, or by 0.04 × 10²¹ V/m² where it is small."]}, "run_times": {"this_property": ["r²SCAN single point with electric field gradients, 2 runs (4 atoms): 7 s (6,000 k-points) and 16 s (14,580 k-points) on 16 vCPUs."]}}